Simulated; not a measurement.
{"formula": "RbUS3", "space_group": "Pm-3m", "property": "Bader charges", "method": {"name": "r²SCAN+rVV10, with Bader's analysis of the density", "program": "our DFT code", "known_error": "In our tests on over 100 crystals, our DFT code's and VASP's mean charges of an element differed by 0.01 e in the median, and by about 0.3 e at most, in perchlorates, where our DFT code's match a calculation with all the electrons."}, "notes": ["A Bader charge is not an oxidation state: in a salt it's usually smaller, and in an alloy it also counts how the atoms share the space.", "Our own script averages the atoms' charges, and gives any maximum of the density on a bond between two like atoms of a non-metal or metalloid to those atoms.", "The values leave out spin–orbit coupling.", "The remaining notes are on the crystal's structure and ground state.", "A partly filled 5f shell has several states in r²SCAN, and a calculation can end in one that is up to 0.1 eV per atom above the lowest, with another gap and another ranking of the magnetic orders.", "The ground state's moments on uranium are the spins alone, without the orbital moments that spin–orbit coupling brings. The real moments on uranium, and their order, may be quite different, or they may vanish.", "r²SCAN puts the filled 5f levels of uranium too high and the empty ones too low, so the real gap may be much wider than r²SCAN's.", "r²SCAN+rVV10 can choose the wrong magnetic order, or give one to a crystal that really has none."], "values": {"mean_charges_e": {"Rb": 0.85, "U": 2.17, "S": -1.0}, "mean_basin_volumes_Å3": {"Rb": 27.7, "U": 18.2, "S": 31.2}}, "structure": {"cell": {"a": 5.185}, "sites": [["Rb", "1a", 0, 0, 0], ["U", "1b", 0.5, 0.5, 0.5], ["S", "3c", 0, 0.5, 0.5]], "relaxed_in": "r²SCAN+rVV10", "starting_structure": "a calculated one from the Alexandria database"}, "ground_state": {"method": "r²SCAN+rVV10", "program": "our DFT code", "energy_above_hull_meV_per_atom": 0, "magnetic_order": "antiferromagnetic"}, "run_times": {"this_property": ["Our DFT code, r²SCAN+rVV10 single point with Bader charges (10 atoms, 5×5×5 k-mesh, spin-polarised): 50 s on 4 vCPUs (Intel Xeon)."]}}